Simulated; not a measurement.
{"series": "Core levels after adsorption of EtSH on amorphous SiO₂", "what_changes": "how the surface is ended", "about": "These values are gathered from the members' own records, and the series may have further members that aren't given here. A pair of members is compared in the methods that have both. The methods disagree on it if two put it in opposite orders, each by more than any stated margin, and it's otherwise too close to tell if one is within that margin. Signs are counted likewise. A percentage is null where the mean size is within the margin. Agreement between methods doesn't show that they're right.", "quantities": [{"quantity": "S 2p3/2 binding energy from the clean face's vacuum level, in eV", "methods_and_checks": ["Plane-wave PAW DFT in VASP 6.6.1, as the difference of total energies with and without a core hole, corrected on a surface for the hole's periodic images. Each functional takes the same structure, which r²SCAN+rVV10 in our DFT code relaxed, mostly from a learned potential's proposal. Each element's binding energies are tied to one measured line, so the functionals' agreement on their size shows little, and it's their changes between members that test them. The runs have a frozen core, and on our test molecules r²SCAN's 2p shifts of Al, Si, P and S were on average 6 to 7% larger than all-electron PySCF's, by up to 0.6 eV, and some metals' were off by as large a share or more. A small shift whose initial- and final-state parts nearly cancel can be off by a larger one. A member with unlike atoms of an element gives the sort that its note names. Unless the quantity names an element, that atom can be of another element from one member to the next, as the one that binds comes first. Outside metals each face has its own zero, its vacuum level, so a change of binding energy between faces includes that of their potentials, and spectra wouldn't show it as it stands. Members can differ in their site and coverage, and their own records have the known errors."], "members": [{"member": "amorphous SiO₂ with 4.1 OH per nm²", "note": "2p3/2 of S in EtSH (which has no bond to the surface), bonded to H and C; its sort is unchecked against measurements", "r²SCAN": 169.09, "HSE06": 169.11, "PBEsol": 169.09}, {"member": "dried amorphous SiO₂, with strained, exposed Si and 1.4 free OH per nm²", "note": "2p3/2 of S in EtSH, bonded to H and C, and to Si of the surface; its sort is unchecked against measurements", "r²SCAN": 170.91, "HSE06": 170.97, "PBEsol": 170.84}], "agreement": {"margin": 0.1, "all methods": {"on_each_member's_sign": {"agree": 2, "disagree": 0}, "on_each_pair's_order": {"agree": 1, "disagree": 0}}, "HSE06 against r²SCAN": {"on_each_member's_sign": {"agree": 2, "disagree": 0}, "on_each_pair's_order": {"agree": 1, "disagree": 0}, "mean_difference": 0.04, "mean_absolute_difference_as_percent_of_the_mean_size": 0.0, "mean_absolute_difference_in_changes_between_members_as_percent_of_their_mean_size": 2.2}, "PBEsol against r²SCAN": {"on_each_member's_sign": {"agree": 2, "disagree": 0}, "on_each_pair's_order": {"agree": 1, "disagree": 0}, "mean_difference": -0.035, "mean_absolute_difference_as_percent_of_the_mean_size": 0.0, "mean_absolute_difference_in_changes_between_members_as_percent_of_their_mean_size": 3.8}}}, {"quantity": "shift from free EtSH's S bonded to H and C, in eV", "methods_and_checks": ["Plane-wave PAW DFT in VASP 6.6.1, as the difference of total energies with and without a core hole, corrected on a surface for the hole's periodic images. Each functional takes the same structure, which r²SCAN+rVV10 in our DFT code relaxed, mostly from a learned potential's proposal. Each element's binding energies are tied to one measured line, so the functionals' agreement on their size shows little, and it's their changes between members that test them. The runs have a frozen core, and on our test molecules r²SCAN's 2p shifts of Al, Si, P and S were on average 6 to 7% larger than all-electron PySCF's, by up to 0.6 eV, and some metals' were off by as large a share or more. A small shift whose initial- and final-state parts nearly cancel can be off by a larger one. A member with unlike atoms of an element gives the sort that its note names. Unless the quantity names an element, that atom can be of another element from one member to the next, as the one that binds comes first. Outside metals each face has its own zero, its vacuum level, so a change of binding energy between faces includes that of their potentials, and spectra wouldn't show it as it stands. Members can differ in their site and coverage, and their own records have the known errors."], "members": [{"member": "amorphous SiO₂ with 4.1 OH per nm²", "note": "2p3/2 of S in EtSH (which has no bond to the surface), bonded to H and C; counted from free EtSH's S bonded to H and C; its sort is unchecked against measurements", "r²SCAN": -0.08, "HSE06": -0.08, "PBEsol": -0.13}, {"member": "dried amorphous SiO₂, with strained, exposed Si and 1.4 free OH per nm²", "note": "2p3/2 of S in EtSH, bonded to H and C, and to Si of the surface; counted from free EtSH's S bonded to H and C; its sort is unchecked against measurements", "r²SCAN": 1.73, "HSE06": 1.78, "PBEsol": 1.62}], "agreement": {"margin": 0.1, "all methods": {"on_each_member's_sign": {"agree": 1, "disagree": 0, "too_close_to_tell": 1}, "on_each_pair's_order": {"agree": 1, "disagree": 0}}, "HSE06 against r²SCAN": {"on_each_member's_sign": {"agree": 1, "disagree": 0, "too_close_to_tell": 1}, "on_each_pair's_order": {"agree": 1, "disagree": 0}, "mean_difference": 0.025, "mean_absolute_difference_as_percent_of_the_mean_size": 2.8, "mean_absolute_difference_in_changes_between_members_as_percent_of_their_mean_size": 2.8}, "PBEsol against r²SCAN": {"on_each_member's_sign": {"agree": 1, "disagree": 0, "too_close_to_tell": 1}, "on_each_pair's_order": {"agree": 1, "disagree": 0}, "mean_difference": -0.08, "mean_absolute_difference_as_percent_of_the_mean_size": 8.8, "mean_absolute_difference_in_changes_between_members_as_percent_of_their_mean_size": 3.3}}}, {"quantity": "C 1s binding energy from the clean face's vacuum level, in eV", "methods_and_checks": ["Plane-wave PAW DFT in VASP 6.6.1, as the difference of total energies with and without a core hole, corrected on a surface for the hole's periodic images. Each functional takes the same structure, which r²SCAN+rVV10 in our DFT code relaxed, mostly from a learned potential's proposal. Each element's binding energies are tied to one measured line, so the functionals' agreement on their size shows little, and it's their changes between members that test them. The runs have a frozen core, and on our test molecules r²SCAN's 2p shifts of Al, Si, P and S were on average 6 to 7% larger than all-electron PySCF's, by up to 0.6 eV, and some metals' were off by as large a share or more. A small shift whose initial- and final-state parts nearly cancel can be off by a larger one. A member with unlike atoms of an element gives the sort that its note names. Unless the quantity names an element, that atom can be of another element from one member to the next, as the one that binds comes first. Outside metals each face has its own zero, its vacuum level, so a change of binding energy between faces includes that of their potentials, and spectra wouldn't show it as it stands. Members can differ in their site and coverage, and their own records have the known errors."], "members": [{"member": "amorphous SiO₂ with 4.1 OH per nm²", "note": "1s of C in EtSH (which has no bond to the surface), bonded to 2 H, C and S; its sort is unchecked against measurements", "r²SCAN": 291.07, "HSE06": 291.08, "PBEsol": 291.05}, {"member": "dried amorphous SiO₂, with strained, exposed Si and 1.4 free OH per nm²", "note": "1s of C in EtSH, bonded to 2 H, C and S; its sort is unchecked against measurements", "r²SCAN": 292.34, "HSE06": 292.4, "PBEsol": 292.28}], "agreement": {"margin": 0.1, "all methods": {"on_each_member's_sign": {"agree": 2, "disagree": 0}, "on_each_pair's_order": {"agree": 1, "disagree": 0}}, "HSE06 against r²SCAN": {"on_each_member's_sign": {"agree": 2, "disagree": 0}, "on_each_pair's_order": {"agree": 1, "disagree": 0}, "mean_difference": 0.035, "mean_absolute_difference_as_percent_of_the_mean_size": 0.0, "mean_absolute_difference_in_changes_between_members_as_percent_of_their_mean_size": 3.9}, "PBEsol against r²SCAN": {"on_each_member's_sign": {"agree": 2, "disagree": 0}, "on_each_pair's_order": {"agree": 1, "disagree": 0}, "mean_difference": -0.04, "mean_absolute_difference_as_percent_of_the_mean_size": 0.0, "mean_absolute_difference_in_changes_between_members_as_percent_of_their_mean_size": 3.1}}}, {"quantity": "shift from free EtSH's C bonded to 2 H, C and S, in eV", "methods_and_checks": ["Plane-wave PAW DFT in VASP 6.6.1, as the difference of total energies with and without a core hole, corrected on a surface for the hole's periodic images. Each functional takes the same structure, which r²SCAN+rVV10 in our DFT code relaxed, mostly from a learned potential's proposal. Each element's binding energies are tied to one measured line, so the functionals' agreement on their size shows little, and it's their changes between members that test them. The runs have a frozen core, and on our test molecules r²SCAN's 2p shifts of Al, Si, P and S were on average 6 to 7% larger than all-electron PySCF's, by up to 0.6 eV, and some metals' were off by as large a share or more. A small shift whose initial- and final-state parts nearly cancel can be off by a larger one. A member with unlike atoms of an element gives the sort that its note names. Unless the quantity names an element, that atom can be of another element from one member to the next, as the one that binds comes first. Outside metals each face has its own zero, its vacuum level, so a change of binding energy between faces includes that of their potentials, and spectra wouldn't show it as it stands. Members can differ in their site and coverage, and their own records have the known errors."], "members": [{"member": "amorphous SiO₂ with 4.1 OH per nm²", "note": "1s of C in EtSH (which has no bond to the surface), bonded to 2 H, C and S; counted from free EtSH's C bonded to 2 H, C and S; its sort is unchecked against measurements", "r²SCAN": -0.47, "HSE06": -0.47, "PBEsol": -0.53}, {"member": "dried amorphous SiO₂, with strained, exposed Si and 1.4 free OH per nm²", "note": "1s of C in EtSH, bonded to 2 H, C and S; counted from free EtSH's C bonded to 2 H, C and S; its sort is unchecked against measurements", "r²SCAN": 0.8, "HSE06": 0.85, "PBEsol": 0.7}], "agreement": {"margin": 0.1, "all methods": {"on_each_member's_sign": {"agree": 2, "disagree": 0}, "on_each_pair's_order": {"agree": 1, "disagree": 0}}, "HSE06 against r²SCAN": {"on_each_member's_sign": {"agree": 2, "disagree": 0}, "on_each_pair's_order": {"agree": 1, "disagree": 0}, "mean_difference": 0.025, "mean_absolute_difference_as_percent_of_the_mean_size": 3.9, "mean_absolute_difference_in_changes_between_members_as_percent_of_their_mean_size": 3.9}, "PBEsol against r²SCAN": {"on_each_member's_sign": {"agree": 2, "disagree": 0}, "on_each_pair's_order": {"agree": 1, "disagree": 0}, "mean_difference": -0.08, "mean_absolute_difference_as_percent_of_the_mean_size": 12.6, "mean_absolute_difference_in_changes_between_members_as_percent_of_their_mean_size": 3.1}}}, {"quantity": "shift from free EtSH's C bonded to 3 H and C, in eV", "methods_and_checks": ["Plane-wave PAW DFT in VASP 6.6.1, as the difference of total energies with and without a core hole, corrected on a surface for the hole's periodic images. Each functional takes the same structure, which r²SCAN+rVV10 in our DFT code relaxed, mostly from a learned potential's proposal. Each element's binding energies are tied to one measured line, so the functionals' agreement on their size shows little, and it's their changes between members that test them. The runs have a frozen core, and on our test molecules r²SCAN's 2p shifts of Al, Si, P and S were on average 6 to 7% larger than all-electron PySCF's, by up to 0.6 eV, and some metals' were off by as large a share or more. A small shift whose initial- and final-state parts nearly cancel can be off by a larger one. A member with unlike atoms of an element gives the sort that its note names. Unless the quantity names an element, that atom can be of another element from one member to the next, as the one that binds comes first. Outside metals each face has its own zero, its vacuum level, so a change of binding energy between faces includes that of their potentials, and spectra wouldn't show it as it stands. Members can differ in their site and coverage, and their own records have the known errors."], "members": [{"member": "amorphous SiO₂ with 4.1 OH per nm²", "note": "1s of C in EtSH (which has no bond to the surface), bonded to 3 H and C; counted from free EtSH's C bonded to 3 H and C; its sort is unchecked against measurements", "r²SCAN": -0.81, "HSE06": -0.82, "PBEsol": -0.87}, {"member": "dried amorphous SiO₂, with strained, exposed Si and 1.4 free OH per nm²", "note": "1s of C in EtSH, bonded to 3 H and C; counted from free EtSH's C bonded to 3 H and C; its sort is unchecked against measurements", "r²SCAN": 0.44, "HSE06": 0.45, "PBEsol": 0.35}], "agreement": {"margin": 0.1, "all methods": {"on_each_member's_sign": {"agree": 2, "disagree": 0}, "on_each_pair's_order": {"agree": 1, "disagree": 0}}, "HSE06 against r²SCAN": {"on_each_member's_sign": {"agree": 2, "disagree": 0}, "on_each_pair's_order": {"agree": 1, "disagree": 0}, "mean_difference": 0.0, "mean_absolute_difference_as_percent_of_the_mean_size": 1.6, "mean_absolute_difference_in_changes_between_members_as_percent_of_their_mean_size": 1.6}, "PBEsol against r²SCAN": {"on_each_member's_sign": {"agree": 2, "disagree": 0}, "on_each_pair's_order": {"agree": 1, "disagree": 0}, "mean_difference": -0.075, "mean_absolute_difference_as_percent_of_the_mean_size": 12.0, "mean_absolute_difference_in_changes_between_members_as_percent_of_their_mean_size": 2.4}}}]}